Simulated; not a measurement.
{"formula": "La2Ag2Ti3O10", "space_group": "I4/mmm", "property": "spin–orbit splittings at the band edges", "method": {"name": "r²SCAN with spin–orbit coupling", "program": "dft", "known_error": "In our tests on 11 semiconductors with no atom heavier than tellurium, r²SCAN's split-off energies were typically 5% under the measured ones (in Carrier and Wei, arXiv:cond-mat/0403409), while its gaps are usually too narrow, and its spin splittings have had only one test against measurement (Sakano et al., arXiv:1205.3005)."}, "notes": ["The bands, and so the gap, were made self-consistent with spin–orbit coupling, with no atom moved.", "The crystal has an inversion, which with time reversal keeps every level twofold, so no band's spins are split.", "Coordinates of k are in the reciprocal axes of the conventional cell.", "The remaining notes are on the crystal's structure and ground state.", "r²SCAN puts Cu's and Ag's filled d levels too high, so such a compound's gap is typically 0.8 to 1.5 eV too narrow, and can close."], "structure": {"cell": {"a": 3.837, "c": 28.821}, "sites": [["Ag", "4e", 0, 0, 0.2869], ["La", "4e", 0, 0, 0.4253], ["Ti", "2a", 0, 0, 0], ["Ti", "4e", 0, 0, 0.1474], ["O", "4c", 0, 0.5, 0], ["O", "4e", 0, 0, 0.067], ["O", "4e", 0, 0, 0.2081], ["O", "8g", 0, 0.5, 0.1322]], "relaxed_in": "r²SCAN", "starting_structure": "a measured one from the Crystallography Open Database"}, "values": {"r²SCAN_gap_without_the_coupling_eV": 2.17, "r²SCAN_gap_with_the_coupling_eV": 2.13, "valence_top_at": "near k = (0.49, 0, 0)", "conduction_bottom_at": "near k = (0, 0, 0.03)", "valence_spin_splitting_meV": 0, "valence_spin_splitting_coefficient_α_eV_Å": 0, "conduction_spin_splitting_meV": 0, "conduction_spin_splitting_coefficient_α_eV_Å": 0}, "ground_state": {"method": "r²SCAN", "program": "dft", "energy_above_hull_meV_per_atom": 38, "magnetic_order": "none"}, "notes_on_the_results": {"notes": ["Without the coupling, neither edge is a threefold level that lies clear of the other bands, so no split-off energy is given."]}, "run_times": {"this_property": ["r²SCAN+SOC single point with band energies (17 atoms, 49 k-points, with a search for the band edges): 1.8 min on 16 vCPUs (AMD EPYC)."]}}